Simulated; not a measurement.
{"formula": "Co3Se4", "space_group": "Fd-3m", "property": "orbital make-up of the electronic states", "method": {"name": "r²SCAN, with Löwdin's projections of the states", "program": "our DFT code", "known_error": "In our tests on 61 crystals, our DFT code and VASP agreed within 0.05 eV on a centre and 1 point on a share nine times in ten, but another choice of orbitals often changes a share by 10 to 60% of itself, and typically moves a centre by 0.1 eV, or by 0.3 for an early metal's d and 0.7 for a metal's p."}, "notes": ["Our DFT code projects the states on free atoms' orbitals, made orthogonal by Löwdin's method, and our own script averages over energy, so counts and shares are approximate.", "A shell's centre is the mean energy of the middle 80% of its filled states, over all its element's atoms, and its marks are the means around their 10% and 90% points. Its count includes its share of the bonds, so a formally empty shell has one too.", "Energies are from the valence-band top, and states are counted down to −12 eV, or −17 for Se 4p. A shell may have gaps between its marks, so its centre is a mean and needn't be a level. Weight in a distant band can pull a mark far out, and the centre too.", "The shares of the highest filled and the lowest empty state are means over any states that are degenerate with them. Those within 0.3 eV can differ, since a flatter band nearby can outweigh that state.", "The rest of the states lies in shells that aren't named, such as most elements' outer s, or in no orbital, as between the atoms. Most metals' empty p shells aren't projected on, so their neighbours' counts and shares take in part of that weight.", "These states are calculated without spin–orbit coupling, which would split Se 4p.", "The remaining notes are on the crystal's structure and ground state.", "r²SCAN's large moments can open a gap in a chalcogenide or pnictide of Fe, Co or Ni that is really a metal, as FeSe is, though a real gap may also be over twice as wide.", "r²SCAN can choose the wrong magnetic order, or give one to a crystal that really has none."], "caution": "The crystal's structure or ground state is in some doubt; see the notes after the results.", "values": {"filled_shells": {"Co 3d": {"electrons_per_atom": 7.7, "centre_eV": -1.91, "lower_mark_eV": -4.1, "upper_mark_eV": -0.7}, "Se 4p": {"electrons_per_atom": 4.5, "centre_eV": -3.69, "lower_mark_eV": -5.9, "upper_mark_eV": -1.0}}, "shares_within_0.3_eV_of_the_valence_band_top_percent": {"Co 3d": 53, "Se 4p": 44, "the rest": 3}, "shares_within_0.3_eV_of_the_conduction_band_bottom_percent": {"Co 3d": 71, "Se 4p": 21, "the rest": 9}, "shares_of_the_highest_filled_state_percent": {"Se 4p": 58, "Co 3d": 40, "the rest": 3}, "shares_of_the_lowest_empty_state_percent": {"Co 3d": 71, "Se 4p": 19, "the rest": 10}}, "structure": {"origin_choice": 2, "cell": {"a": 9.983}, "sites": [["Co", "8a", 0.125, 0.125, 0.125], ["Co", "16d", 0.5, 0.5, 0.5], ["Se", "32e", 0.2618, 0.2618, 0.2618]], "relaxed_in": "r²SCAN", "starting_structure": "a calculated one from the Materials Project"}, "ground_state": {"method": "r²SCAN", "program": "our DFT code", "energy_above_hull_meV_per_atom": 0, "magnetic_order": "antiferromagnetic", "kind_of_order_is_decided_in_this_method": false}, "notes_on_the_results": {"notes": ["The remaining notes are on the crystal's structure and ground state.", "The magnetic order is undecided, since the states that were compared may fill their orbitals differently."]}, "run_times": {"this_property": ["Our DFT code, r²SCAN single point with density of states (14 atoms, 5×5×5 k-mesh, 10×10×10 k-mesh for the density of states, spin-polarised): 73 s on 16 vCPUs (Intel Xeon)."]}}